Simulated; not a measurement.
{"formula": "Sr4IrSn", "space_group": "C2/c", "property": "electric field gradients and quadrupole couplings", "method": {"name": "r²SCAN", "program": "our DFT code", "known_error": "In our tests on 74 crystals, none a known magnet or with a U, 83 quadrupole couplings lay typically 10% from the measured ones, but small ones can be far off, and in four salts with nearly degenerate d orbitals Fe's Mössbauer splittings were mostly 1.6 to 3 times too large."}, "notes": ["The gradients are for atoms at rest. Vzz is the tensor's principal value of largest size. A coupling is the size of eQVzz/h, for the isotope's tabulated quadrupole moment Q (Stone, IAEA, INDC(NDS)-0833, 2021). A site's number counts its element's sites in the structure's order. The gradients are calculated with harder PAW data than usual, which can change the gradients at elements other than Ir by about a tenth.", "Spin–orbit coupling is left out, which can move the gradients at and beside Ir and Sn. In our tests it moved some heavy elements' by next to nothing, and Bi's in Bi₂Se₃ by over half.", "The gradient at Ir is less sure than the known error says. In our repeats of gradients over 0.3 × 10²¹ V/m² that passed our other checks, our DFT code's and VASP's sizes differed by over a quarter at 17 of 48 sites of Ni and 12 of 44 of Ir, against 4% of all others.", "The gradients are those of the magnetic state, whose order, uneven filling of the orbitals or slight distortion can give a site a gradient or an asymmetry that the structure's symmetry forbids. Where it makes a site's atoms differ, the largest is given. An NQR line leaves out the hyperfine field of that order, which would split it."], "caution": "Some of these results are doubtful; see the notes after them.", "values": {"sites": {"Sr1": {"Vzz_1e21_V_per_m2": 4.93, "asymmetry": 0.97, "isotope": "87Sr", "quadrupole_coupling_size_MHz": 36.3, "highest_NQR_line_MHz": 5.57}, "Sr2": {"Vzz_1e21_V_per_m2": -5.06, "asymmetry": 0.71, "isotope": "87Sr", "quadrupole_coupling_size_MHz": 37.3, "highest_NQR_line_MHz": 5.96}, "Sn": {"Vzz_1e21_V_per_m2": 14.9, "asymmetry": 0.19}}}, "structure": {"cell": {"a": 9.788, "b": 14.618, "c": 6.744, "beta": 117.95}, "sites": [["Sr", "8f", 0.1144, 0.1672, 0.0745], ["Sr", "8f", 0.2153, 0.4374, 0.3104], ["Ir", "4e", 0, 0.0007, 0.25], ["Sn", "4e", 0, 0.6357, 0.25]], "relaxed_in": "r²SCAN", "starting_structure": "a calculated one from the Alexandria database"}, "ground_state": {"method": "r²SCAN", "program": "our DFT code", "energy_above_hull_meV_per_atom": 89, "magnetic_order": "ferromagnetic", "kind_of_order_is_decided_in_this_method": false}, "notes_on_the_results": {"notes": ["By Löwdin's projections, Ir's d orbitals hold 8.32 electrons, and dxy + dx²−y² − (dxz + dyz)/2 − dz² is +0.13, with z along the axis of Vzz. These counts move charge from anions to cations, so they compare only between sites with like neighbours, and to about 0.03 electron. A positive imbalance makes Vzz more positive, but uneven p orbitals, which aren't counted, often outweigh it.", "At Sr1, Sr2 and Sn, a coarser mesh of k-points may change the gradient by up to a quarter, or by 0.04 × 10²¹ V/m² where it is small.", "Where the asymmetry is near 1, Vzz's sign and axis say little.", "The remaining notes are on the crystal's structure and ground state.", "The magnetic order is undecided, since a rougher run with opposed spins, which are slight within the atomic spheres, ended near or below parallel spins and wasn't followed up. DFT often gives a metal weak moments that the real one lacks, so this one's may not be real."]}, "run_times": {"this_property": ["Our DFT code, r²SCAN single point with electric field gradients, 2 runs (12 atoms, spin-polarised, 800 eV cutoff): 2.9 min (240 k-points) and 8.2 min (490 k-points) on 16 vCPUs (AMD EPYC).", "Our DFT code, r²SCAN single point (12 atoms, 240 k-points, spin-polarised): 83 s on 16 vCPUs (AMD EPYC).", "Together these used 3.3 vCPU-hours."]}}